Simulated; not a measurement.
{"formula": "Pd2AuZn3", "space_group": "P4/mmm", "property": "relaxed structure and formation energy", "method": {"name": "r²SCAN", "program": "dft", "known_error": "On alloys and other crystals with few anions or none in our tests, it missed measured formation enthalpies by 0.05 eV per atom and volumes by 1.5% on average. Its competing phases and elements may have used any of our builds. Put on one zero, their energies agreed within 0.13 meV per atom in nine of ten, but about one magnetic run in fifty ended in another state."}, "notes": ["A learned potential took the relaxation's first steps, and DFT finished it. No distortion of lower symmetry was looked for, except any that an order of spins or orbitals brings, so the crystal may be unstable against one.", "The values with spin–orbit coupling rest on a further run, with no atom moved. All the others leave it out.", "The hull is built from a list of measured and predicted phases of these elements, in the same method. Most of those were relaxed by a learned potential and then loosely by DFT, which in a few left the potential's cell as it was.", "In our tests the cohesive energies of 22 transition metals missed by 0.4 eV per atom on average, and a compound carries its elements' errors in proportion.", "The states at the Fermi level are averaged over about 0.1 eV.", "A label such as Zn1 counts that element's sites, in the structure's order.", "The formation energy is relative to fcc Pd (ferromagnetic in r²SCAN, unlike the real metal; the moments lower that metal by about 10 meV per Pd atom), fcc Au and hcp Zn.", "Our list of phases has no other structure of this formula, so none was compared."], "structure": {"cell": {"a": 2.934, "c": 10.111}, "sites": [["Pd", "2g", 0, 0, 0.3396], ["Au", "1a", 0, 0, 0], ["Zn", "1d", 0.5, 0.5, 0.5], ["Zn", "2h", 0.5, 0.5, 0.1788]], "relaxed_in": "r²SCAN", "before_relaxation": {"source": "a calculated one from the Alexandria database", "space_group": "P4/mmm", "cell": {"a": 2.961, "c": 10.308}, "sites": [["Pd", "2g", 0, 0, 0.3396], ["Au", "1a", 0, 0, 0], ["Zn", "1d", 0.5, 0.5, 0.5], ["Zn", "2h", 0.5, 0.5, 0.1798]]}}, "values": {"formation_energy_eV_per_atom": -0.463, "energy_above_hull_meV_per_atom": 12, "cohesive_energy_eV_per_atom": 3.14, "band_gap_eV": 0.0, "states_at_fermi_level_per_eV_per_atom": 0.28, "unenhanced_sommerfeld_coefficient_mJ_per_K2_per_mol_of_atoms": 0.66, "density_g_per_cm3": 11.56, "volume_Å3_per_atom": 14.51, "magnetic_order": "none", "formation_energy_with_spin_orbit_eV_per_atom": -0.464, "band_gap_with_spin_orbit_eV": 0.0, "states_at_fermi_level_with_spin_orbit_per_eV_per_atom": 0.28, "dimensions_of_bonding": 3, "is_polar": false, "nearest_neighbours_Å": {"Pd–Zn": 2.63, "Au–Zn": 2.75}, "neighbours": {"Pd": "8 Zn (4 at 2.63 and 4 at 2.64 Å) and 4 Pd at 2.93 Å", "Au": "8 Zn at 2.75 Å and 4 Au at 2.93 Å [cuboctahedron]", "Zn1": "8 Pd at 2.63 Å and 4 Zn at 2.93 Å", "Zn2": "4 Pd at 2.64 Å, 4 Au at 2.75 Å and 4 Zn at 2.93 Å"}, "shortest_distances_of_other_pairs_Å": {"Pd–Au": 3.43}, "lowest_mixture_of_other_formulas": [{"formula": "PdZn", "space_group": "P4/mmm", "share_of_atoms": 0.667, "formation_energy_eV_per_atom": -0.596, "structure_is_from": "the Materials Project"}, {"formula": "AuZn", "space_group": "P2_13", "share_of_atoms": 0.333, "formation_energy_eV_per_atom": -0.232, "structure_is_by_analogy": true}], "energy_above_that_mixture_meV_per_atom": 12}, "notes_on_the_results": {"notes": ["The AuZn in the mixture lies 10 meV per atom below a measured form, which is in space group Pm-3m (COD 1510322).", "The relaxed crystal is itself among the listed phases, one from Alexandria.", "No lower state came from starting with parallel spins."]}, "run_times": {"relaxation_and_ground_state": ["The learned potential PET-MAD, first guess at the structure, which DFT may not use (6 atoms): 12 s on 4 vCPUs (AMD EPYC).", "r²SCAN single point, 5 runs (6 atoms): from 6 s (392 k-points, light settings) to 14 s (392 k-points, spin-polarised, light settings) on 4 vCPUs (AMD EPYC), summing to 53 s.", "r²SCAN relaxation (6 atoms, 486 k-points, 10 steps): 24 s on 4 vCPUs (AMD EPYC).", "r²SCAN single point with band energies (6 atoms, 484 k-points, bands at 241 k-points): 17 s on 4 vCPUs (AMD EPYC).", "r²SCAN single point with density of states (6 atoms, 200 k-points, 1,600-point k-mesh for the density of states): 13 s on 4 vCPUs (AMD EPYC).", "r²SCAN+SOC single point with density of states (6 atoms, 200 k-points, 1,600-point k-mesh for the density of states): 12 s on 16 vCPUs (AMD EPYC).", "Together these used 11 vCPU-minutes."]}}